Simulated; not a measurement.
{"formula": "Rb2Ca2O3", "space_group": "P2_1/c", "property": "spin–orbit splittings at the band edges", "method": {"name": "r²SCAN with spin–orbit coupling", "program": "dft", "known_error": "In our tests on 11 semiconductors with no atom heavier than tellurium, r²SCAN's split-off energies were typically 5% under the measured ones (in Carrier and Wei, arXiv:cond-mat/0403409), while its gaps are usually too narrow, and its spin splittings have had only one test against measurement (Sakano et al., arXiv:1205.3005)."}, "notes": ["The bands, and so the gap, were made self-consistent with spin–orbit coupling, with no atom moved.", "The crystal has an inversion, which with time reversal keeps every level twofold, so no band's spins are split.", "Coordinates of k are in the reciprocal axes of the conventional cell.", "The remaining notes are on the crystal's structure and ground state.", "The gap in r²SCAN is typically 20 to 30% too narrow, by our tests."], "structure": {"cell": {"a": 6.64, "b": 7.002, "c": 6.899, "beta": 115.44}, "sites": [["Rb", "4e", 0.1806, 0.1448, 0.4272], ["Ca", "4e", 0.3342, 0.616, 0.5712], ["O", "2a", 0, 0, 0], ["O", "4e", 0.4095, 0.6203, 0.2778]], "relaxed_in": "r²SCAN", "starting_structure": "a calculated one, made by putting other elements into a structure from the Materials Project or the Crystallography Open Database and relaxing it with the learned potential PET-OMat"}, "values": {"r²SCAN_gap_without_the_coupling_eV": 3.05, "r²SCAN_gap_with_the_coupling_eV": 3.04, "valence_top_at": "near k = (0.44, 0.06, −0.28)", "conduction_bottom_at": "Γ", "valence_spin_splitting_meV": 0, "valence_spin_splitting_coefficient_α_eV_Å": 0, "conduction_spin_splitting_meV": 0, "conduction_spin_splitting_coefficient_α_eV_Å": 0}, "ground_state": {"method": "r²SCAN", "program": "dft", "energy_above_hull_meV_per_atom": 65, "magnetic_order": "none"}, "notes_on_the_results": {"notes": ["Without the coupling, neither edge is a threefold level that lies clear of the other bands, so no split-off energy is given."]}, "run_times": {"this_property": ["r²SCAN+SOC single point with band energies (14 atoms, 32 k-points, with a search for the band edges over many further k-points): 30 s on 16 vCPUs (Intel Xeon)."]}}